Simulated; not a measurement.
{"step": "CHCHCCH2O* + O* → CCHCCH2O* + OH*", "face": "Ru(10-11)", "about": "Part of a network of reactions for the thermal atomic layer deposition of Ru on itself. The slab was cut from the crystal at rev-vdW-DF2's lattice (a = 2.711, c = 4.276 Å), and is 6.5 Å thick, with its lowest 50% of atoms held. In rev-vdW-DF2 its surface energy is 10% above that of the lowest face that was tried, (0001). In rev-vdW-DF2's tests of this slab with Cl, CO and an adatom, a finer k-mesh than the energies' moved an energy of adsorption by up to 0.02 eV (1.0%), a wider cell (where the site was the same) by 0.008 eV (0.4%), and more held layers by 0.09 eV (4.8%), where the percentages are of those energies' mean size.", "method": "Plane-wave PAW DFT in our DFT code. rev-vdW-DF2 made the structures and vibrations, from starts that learned potentials proposed, and r²SCAN+rVV10, optB88-vdW and RPBE are single points on those structures. optB88-vdW is close kin to rev-vdW-DF2, so their agreement shows little, and RPBE has no dispersion, so it binds large fragments too weakly. A star marks what is adsorbed. Each fragment is alone in its cell on a clean face, where a film that grows is crowded and rough. Energies are electronic, with no zero-point energy unless they say so. The slab is Ru56, with its lowest 28 atoms held, in a cell of 0.93 nm² by 22.5 Å, with a dipole correction. Its k-mesh is 2×2 shifted for structures and 3×3 for energies, which are extrapolated from a Gaussian smearing of 0.2 eV. Each energy had a search for lower electronic states. rev-vdW-DF2's also tested for a magnet, and the other methods have spin only where it found one. Wavenumbers are with the slab held still, so by the reduced mass the stretch of a bond to one of its atoms is too low, by up to about half where that atom is much the lighter. Reactants and products are each at their lowest found, and apart, from runs that aren't among those timed here. Atoms count as bonded within 1.22 times the sum of their covalent radii plus 0.1 Å, and hollows of different stacking aren't told apart.", "search": "The learned potential PET-MAD began 18 scans and 40 guesses with the bonds half made, and refined the lowest, which it also tried at 24 other places. Another learned potential climbed from 32 copies of the lowest tops. DFT tried 3 of the lowest paths, and a lower one may exist. Moves between sites and conformers are taken to be faster than the step. One calculator jumped between all these structures, which is the likely cause of any warning on its trajectory's energy.", "known_errors": ["Against 15 barriers of small molecules on Ru, Rh, Ir and NiAl, derived from measurements (three are those of functionals that match molecular beams, one of them RPBE), the mean absolute error was 0.41 eV (46% of the mean size) in rev-vdW-DF2, 0.50 (55%) in r²SCAN+rVV10, 0.35 (39%) in optB88-vdW and 0.16 (18%) in RPBE. On average rev-vdW-DF2 put the 7 from the gas 0.56 eV (77%) too low, the 5 splittings on the surface 0.29 eV (31%) too low and the 3 recombinations 0.28 eV (22%) too high. In rev-vdW-DF2, 29 differences between them of over 0.2 eV (0.87 on average) were 58% off, and 86% had the right sign. So rev-vdW-DF2 missed our pass mark (0.2 eV and 25%, with differences under 50% off and 85% right in sign). RPBE met it. Trends between faces are barely tested. No measured case had a halogen, a precursor or a large ligand, or was on Mo or a silicide.", "A random 162 steps were searched again on PET-MAD alone, about three times as hard and from another seed. In rev-vdW-DF2 its top was over 0.1 eV lower (about 14% of a typical barrier) in 24, and that much higher in 11. Only 10 of the lower ones were converged saddles that lead to the products, and those were at most 0.5 eV lower.", "As a test of the program alone, VASP made r²SCAN+rVV10 single points on the same structures for 1099 steps of smaller fragments without spin. Its barriers differed from our DFT code's by a mean 0.004 eV (0.6% of their mean size), and by at most 0.03."], "outcome": "The top is a saddle that was converged on DFT's forces, with a negative curvature along its mode. DFT relaxations from its two sides gave the structures before and after it. Those could stop at 0.05 eV/Å, so either may be a shelf and no true minimum.", "top_above_the_reactants_eV": {"rev-vdW-DF2": 1.34, "r²SCAN+rVV10": 1.39, "optB88-vdW": 1.37, "RPBE": 1.41, "range": "0.07 eV, 5% of their mean size (0.05 eV without RPBE)"}, "reaction_energy_eV": {"rev-vdW-DF2": 0.46, "r²SCAN+rVV10": 0.37, "optB88-vdW": 0.56, "RPBE": 0.54, "range": "0.19 eV, 39% of their mean size (0.19 eV without RPBE)", "signs": "agree"}, "rates": {"about": "By transition-state theory, at kT/h over the highest in free energy of the top and the two sides, with no tunnelling, diffusion or count of equivalent paths. Where two fragments meet, a constant is per site, and is to be multiplied by both coverages. The adsorbate's atoms vibrate harmonically on a rigid slab, with imaginary modes and those under 50 cm⁻¹ raised to that, which understates the entropy of what is loosely bound.", "°C": [200, 300, 400], "forward": {"rev-vdW-DF2_zero_point_change_to_the_top_eV": -0.14, "rev-vdW-DF2_prefactor_over_the_top_at_300_°C_per_s": "7.2e+12", "log10_rate_constant_per_s": {"rev-vdW-DF2": [0.1, 2.4, 4.0], "r²SCAN+rVV10": [-0.5, 1.9, 3.6], "optB88-vdW": [-0.3, 2.1, 3.7], "RPBE": [-0.7, 1.7, 3.4], "range": [0.8, 0.7, 0.6], "range_without_RPBE": [0.6, 0.5, 0.4]}}, "backward": {"rev-vdW-DF2_zero_point_change_to_the_top_eV": -0.13, "rev-vdW-DF2_prefactor_over_the_top_at_300_°C_per_s": "3.1e+12", "log10_rate_constant_per_s": {"rev-vdW-DF2": [4.6, 5.9, 6.9], "r²SCAN+rVV10": [3.0, 4.7, 5.8], "optB88-vdW": [5.2, 6.5, 7.4], "RPBE": [4.6, 6.0, 6.9], "range": [2.2, 1.8, 1.6], "range_without_RPBE": [2.2, 1.8, 1.6]}}}, "in_rev-vdW-DF2": {"apart": {"CHCHCCH2O*": "C to 2 Ru (×2); C to 1 Ru; O to 2 Ru", "O*": "O to 3 Ru", "CCHCCH2O*": "C to 4 Ru; C to 1 Ru; C to 2 Ru; O to 2 Ru", "OH*": "O to 3 Ru"}, "along_the_path": {"before": {"eV_against_the_top_on_the_structures_mesh": -0.85, "parting_C1–H2_Å": 1.1, "forming_H2–O10_Å": 2.36, "bonded": "C to 2 Ru (×2); C to 1 Ru; O to 2 Ru (×2)"}, "top": {"eV_against_the_top_on_the_structures_mesh": 0.0, "parting_C1–H2_Å": 1.4, "forming_H2–O10_Å": 1.25, "bonded": "C to 2 Ru (×2); C to 1 Ru; O to 2 Ru (×2)"}, "after": {"eV_against_the_top_on_the_structures_mesh": -0.58, "parting_C1–H2_Å": 2.88, "forming_H2–O10_Å": 0.98, "bonded": "C to 3 Ru; C to 1 Ru; C to 2 Ru; O to 2 Ru (×2)"}}, "at_the_top": {"bonds_to_the_slab_Å": {"C1–Ru(s)": [1.99, 2.04], "C3–Ru(s)": [2.52], "C5–Ru(s)": [2.05, 2.12], "O9–Ru(s)": [2.07, 2.09], "O10–Ru(s)": [1.99, 2.0]}, "own_bonds_Å": {"C1–H2": 1.4, "C1–C3": 1.44, "C3–C5": 1.45, "C5–C6": 1.51, "C6–O9": 1.44, "H2–O10": 1.25}, "bader_charge_e": -1.76, "bader_charges_e": {"C1": -0.51, "C3": -0.08, "C5": -0.3, "C6": 0.48, "O9": -0.97, "O10": -0.91}, "work_function_eV": {"clean": 5.2, "with_it": 4.79}, "d_band_centre_of_the_bonded_atoms_when_clean_eV": -1.38, "largest_move_of_a_slab_atom_Å": 0.13, "wavenumbers_cm-1": "1538i 165 195 227 337 344 346 369 376 391 468 504 518 551 616 827 922 927 1011 1040 1132 1136 1180 1239 1289 1309 1405 2878 2916 2972", "structure_Å": "C1 0.00 0.00 1.35; H2 -0.03 -1.37 1.64; C3 -0.43 1.23 1.95; H4 -0.99 1.21 2.89; C5 0.06 2.49 1.44; C6 0.06 3.74 2.29; H7 -0.79 3.76 3.00; H8 1.00 3.81 2.87; O9 -0.01 4.94 1.49; O10 -0.04 -2.59 1.38; Ru(s) 1.18 -0.18 -0.24; Ru(s) -1.58 -0.16 0.07; Ru(s) -1.56 2.47 0.07; Ru(s) 1.14 2.49 -0.30; Ru(s) 1.18 5.19 -0.22; Ru(s) -1.52 5.23 0.09; Ru(s) 1.17 -2.95 -0.16; Ru(s) -1.51 -2.98 0.10"}}, "run_times": ["a search for a fragment's poses with the learned potential PET-MAD (65 atoms): 468 s on 16 vCPUs (Intel Xeon).", "a search for a step's saddles with the learned potential PET-MAD (66 atoms): 754 s on 16 vCPUs (AMD EPYC).", "rev-vdW-DF2 search for a saddle and its ends in our DFT code, with the learned potential PET-MAD choosing the steps (66 atoms): 1,468 s on 16 vCPUs (Intel Xeon).", "rev-vdW-DF2 relaxation of a slab in our DFT code (56 atoms): 27 s on 16 vCPUs (AMD EPYC).", "rev-vdW-DF2 single point on a slab in our DFT code, with a search for lower electronic states, 3 runs (56 to 66 atoms): 19 to 263 s each on 16 vCPUs (AMD EPYC).", "r²SCAN+rVV10 single point on a slab in our DFT code, with a search for lower electronic states, 2 runs (56 to 66 atoms): 134 to 246 s each on 16 vCPUs (AMD EPYC, Intel Xeon).", "optB88-vdW single point on a slab in our DFT code, with a search for lower electronic states, 2 runs (56 to 66 atoms): 45 to 50 s each on 16 vCPUs (AMD EPYC).", "RPBE single point on a slab in our DFT code, with a search for lower electronic states, 2 runs (56 to 66 atoms): 58 to 65 s each on 16 vCPUs (AMD EPYC, Intel Xeon).", "searches for saddles and their ends with a learned potential, and not DFT (66 atoms): 18 s on one shared H100.", "rev-vdW-DF2 force constants of an adsorbate by finite differences in our DFT code, 2 runs (66 atoms): 368 to 732 s each on 16 vCPUs (AMD EPYC, Intel Xeon)."]}